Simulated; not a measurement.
{"formula": "K2CdGeSe4", "space_group": "I-42m", "property": "refractive index and optical absorption", "method": {"name": "r²SCAN+rVV10 by independent particles, moved to HSE06's gap, without excitons, local fields, phonons or spin–orbit coupling", "program": "dft", "known_error": "In our tests on 54 crystals with direct gaps over 1.2 eV, it missed the refractive index measured below the gap by 3% on average, while Abbe numbers were about a quarter too high, and absorption near the edge was often only half the measured."}, "notes": ["The onsets share the error of HSE06's gap. In our tests on 150 semiconductors to which it gave 1 to 4 eV, HSE06 missed the measured gap by 0.3 eV on average, and was up to about 1 eV too narrow in ionic ones.", "Coordinates of k are in the reciprocal axes of the conventional cell.", "The remaining notes are on the crystal's structure and ground state.", "The gap in r²SCAN+rVV10 is typically 20 to 30% too narrow, by our tests."], "structure": {"cell": {"a": 7.951, "c": 6.801}, "sites": [["K", "4c", 0, 0.5, 0], ["Cd", "2a", 0, 0, 0], ["Ge", "2b", 0, 0, 0.5], ["Se", "8i", 0.1665, 0.1665, 0.2829]], "relaxed_in": "r²SCAN+rVV10", "starting_structure": "a calculated one, made by putting other elements into a structure from the Materials Project or the Crystallography Open Database and relaxing it with the learned potential PET-OMat"}, "values": {"refractive_index_at_long_wavelengths": 2.32, "electronic_permittivity": 5.38, "refractive_index_at_589_nm": 2.46, "refractive_index_at_589_nm_by_polarisation": {"across c": 2.38, "along c": 2.62}, "birefringence_at_long_wavelengths": 0.203, "birefringence_at_589_nm": 0.24, "abbe_number": 12, "onset_of_direct_absorption_at_1_per_μm_eV": 3.24, "onset_above_band_gap_eV": 0.58, "onset_of_direct_absorption_at_10_per_μm_eV": 3.47, "direct_absorption_at_589_nm_per_μm": 0, "efficiency_of_an_ideal_solar_cell_0.5_μm_thick_by_direct_absorption_percent": 2.7}, "ground_state": {"method": "r²SCAN+rVV10", "program": "dft", "energy_above_hull_meV_per_atom": 0, "magnetic_order": "none"}, "notes_on_the_results": {"notes": ["Every transition is moved up by 0.64 eV, which makes the least direct gap 2.82 eV, as in HSE06. The band gap in HSE06 is 2.66 eV, and without phonons nothing is absorbed between the two.", "The transition across r²SCAN+rVV10's least direct gap, at the zone-boundary point k = (1, 0, 0), is forbidden or nearly so: its Kane energy 2|p|²/m is under 0.01 eV. The first transition at that point whose mean Kane energy is 1 eV or more lies 2.25 eV higher.", "Direct absorption that is under 1 per μm, but can still matter in a thick piece, begins at the least direct gap of 2.82 eV.", "The polarisations' onsets lie close together: their spread, from where one reaches 1 per μm to where all do, is 0.07 eV.", "Up to 10 eV, the mean ε₂, smoothed by 0.1 eV, has peaks of 5.5 at 4.3 eV, 9.1 at 5.8 eV, 7.8 at 7.0 eV and 6.9 at 7.7 eV.", "Sunlight (AM1.5G) offers 4.4 mA/cm² above the band gap of 2.66 eV, of which a film 500 nm thick on a mirror, with no reflection at its front, absorbs 1.3 by direct transitions. With only the radiative loss of a perfect absorber with that gap, a film's efficiency would be 2.7%.", "Spin–orbit coupling, which is left out, narrows the band gap by 0.12 eV, but hardly changes the least direct one."]}, "run_times": {"this_property": ["HSE06 single point with band energies (8 atoms, 45 k-points, bands at 6 k-points): 34 s on 16 vCPUs (Intel Xeon).", "r²SCAN+rVV10 single point with independent-particle optics (8 atoms, 72 k-points, 36-point k-mesh for the optics, 98 bands, k·p interpolation between the k-points): 56 s on 4 vCPUs (Intel Xeon).", "r²SCAN+rVV10 single point with independent-particle optics (8 atoms, 72 k-points, 1 k-point for the optics, 15 empty bands): 28 s on 4 vCPUs (Intel Xeon).", "Together these used 15 vCPU-minutes."]}}